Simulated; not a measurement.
{"material": "amorphous Ta₀.₈Hf₀.₂O₂.₄ on GaN", "family": "amorphous insulators on GaN and silicon carbide", "design": {"channel": "GaN", "host": "Ta", "guest": "Hf", "share": 0.2, "nitrogen": 0}, "what": "one cell of amorphous Ta₀.₈Hf₀.₂O₂.₄", "formula": "Hf6Ta24O72", "method": "Quenched from the melt with the learned potential PET-MAD, which also gave the vibrations, and relaxed with its cell in r²SCAN (our DFT code). The gap with vibrations is from one snapshot, so its difference from the gap at rest is noisy. A gap is at Γ. It passes over one filled level for every 20 anions, and up to as many empty ones that are spread over fewer than ten atoms. The optical permittivity is from r²SCAN in VASP.", "check_against_measurements": {"summary": "Barriers for holes were compared with 18 photoemission values from three groups, mostly of simple oxides on GaN. A change of insulator within one group's values was 0.63 eV off, against 1.03 eV for predicting no change, but among the metal oxides alone it was hardly better than predicting no change. Barriers for electrons failed the same check (1.6 eV off, no better than no change), and oxynitrides, the interface's own dipole and the other properties are unchecked.", "properties": {"barrier for holes": {"bar": "missed, with an error in a change of 0.63 eV, where 0.5 was allowed and predicting no change gives 1.03", "least_change_taken_as_resolved": "0.65 eV"}}, "failed": {"barrier for electrons": "an error in a change of 1.63 eV, against a bar of 0.50 and 1.60 for predicting no change"}}, "known_limit": "Against 12 measured cases on GaN and SiC, ten of this method's conduction edges were within about 0.8 eV, as often high as low. MgO's was about 3 eV too low, and that of an oxide of Al and Ti 1.5 eV too high. So a change in the barrier for electrons between insulators was no better than predicting none.", "caveats": ["By our own rule, a cell is partly crystallised if its cations' strongest Bragg peak is over half a perfect crystal's. Glassy ones have 0.15 to 0.4 of it, and some lie between.", "The hybrid's gaps of these glasses can miss those of real films by about 2 eV either way. Silica's is 9.9 eV against a measured 8.9 (Afanas'ev and Stesmans, 2000), and MgO's barriers on GaN are 2.3 eV for holes and 0.1 for electrons, against a measured 1.2 and 2.8 (Supardan and colleagues, 2019)."], "quench_ps": 13.8, "partly_crystallised": false, "density_g_cm3": 7.433, "optical_permittivity_zz": 3.991, "gap_ev": {"r2scan": 3.894, "hse06": 4.971, "dielectric_dependent_pbe0": 5.745, "dielectric_dependent_pbe0_with_vibrations": 5.448}, "cations": {"Hf": {"anions_around": 6.5, "median_bond_angstrom": 2.11}, "Ta": {"anions_around": 5.583, "median_bond_angstrom": 1.96}}, "largest_force_left_ev_angstrom": 0.05, "structure_from_learned_potential": {"lattice_angstrom": [[11.39, 0.0, 0.0], [0.0, 11.39, 0.0], [0.0, 0.0, 11.39]], "sites_fractional": [["O", 0.6323, 0.6666, 0.8525], ["O", 0.1526, 0.3212, 0.4891], ["O", 0.6815, 0.7014, 0.4723], ["O", 0.1922, 0.8754, 0.9516], ["Ta", 0.6951, 0.0077, 0.6104], ["Ta", 0.4746, 0.051, 0.4497], ["O", 0.1116, 0.6053, 0.6678], ["Ta", 0.9675, 0.957, 0.5609], ["O", 0.9595, 0.7505, 0.0979], ["O", 0.8202, 0.3101, 0.5247], ["Ta", 0.2596, 0.5815, 0.7664], ["O", 0.0491, 0.7143, 0.3107], ["O", 0.7059, 0.4642, 0.9208], ["O", 0.8532, 0.5788, 0.312], ["O", 0.526, 0.169, 0.0839], ["Ta", 0.4152, 0.8859, 0.1673], ["Ta", 0.8196, 0.2236, 0.2249], ["Ta", 0.1327, 0.8525, 0.3253], ["O", 0.5639, 0.5963, 0.6483], ["Ta", 0.576, 0.0384, 0.9841], ["O", 0.6485, 0.3962, 0.7075], ["O", 0.0215, 0.1504, 0.807], ["O", 0.6758, 0.28, 0.2734], ["Hf", 0.3578, 0.8595, 0.8821], ["O", 0.943, 0.9936, 0.9594], ["O", 0.597, 0.6217, 0.0871], ["O", 0.4547, 0.97, 0.3027], ["O", 0.9068, 0.5237, 0.8208], ["O", 0.8113, 0.0651, 0.1921], ["O", 0.4351, 0.277, 0.6398], ["O", 0.624, 0.1485, 0.4926], ["O", 0.5196, 0.1326, 0.8572], ["O", 0.0348, 0.9469, 0.1765], ["Hf", 0.4709, 0.5343, 0.5013], ["O", 0.2366, 0.2015, 0.6853], ["O", 0.4469, 0.7048, 0.4844], ["O", 0.1482, 0.1315, 0.0023], ["O", 0.25, 0.8848, 0.2069], ["O", 0.3311, 0.2121, 0.8844], ["O", 0.7595, 0.8138, 0.0184], ["O", 0.3707, 0.3905, 0.4477], ["Ta", 0.2834, 0.3462, 0.5952], ["Ta", 0.3986, 0.1349, 0.736], ["Hf", 0.2686, 0.8754, 0.6147], ["O", 0.1044, 0.9227, 0.6466], ["O", 0.269, 0.3399, 0.0394], ["O", 0.9965, 0.374, 0.6395], ["Ta", 0.9555, 0.6161, 0.1858], ["O", 0.2245, 0.8132, 0.454], ["Ta", 0.1757, 0.4753, 0.0418], ["Ta", 0.6112, 0.7611, 0.9851], ["O", 0.5023, 0.5246, 0.3188], ["O", 0.8808, 0.5261, 0.0707], ["O", 0.4389, 0.8267, 0.6847], ["O", 0.9432, 0.2603, 0.3332], ["O", 0.3282, 0.5182, 0.6136], ["O", 0.0454, 0.9645, 0.4081], ["O", 0.0874, 0.5123, 0.1749], ["Ta", 0.8574, 0.4138, 0.9462], ["Hf", 0.1556, 0.2507, 0.8582], ["O", 0.548, 0.8946, 0.886], ["O", 0.8507, 0.2986, 0.0876], ["O", 0.0014, 0.1328, 0.5558], ["Hf", 0.5123, 0.3348, 0.3203], ["O", 0.8782, 0.5802, 0.5474], ["O", 0.3325, 0.017, 0.5232], ["O", 0.3097, 0.5582, 0.1098], ["O", 0.2166, 0.4043, 0.7557], ["Ta", 0.5804, 0.5105, 0.8104], ["O", 0.8656, 0.9907, 0.7087], ["O", 0.4149, 0.5635, 0.8254], ["O", 0.7321, 0.0647, 0.9443], ["O", 0.585, 0.9131, 0.1106], ["O", 0.4658, 0.3862, 0.1496], ["O", 0.437, 0.1865, 0.3616], ["O", 0.8232, 0.8132, 0.2922], ["Ta", 0.5607, 0.7681, 0.5921], ["O", 0.8414, 0.2704, 0.86], ["O", 0.0571, 0.3777, 0.9527], ["Ta", 0.6741, 0.2862, 0.5843], ["O", 0.437, 0.734, 0.2405], ["Ta", 0.9906, 0.2758, 0.4964], ["O", 0.5054, 0.3827, 0.9063], ["O", 0.3889, 0.9817, 0.0246], ["O", 0.2612, 0.7498, 0.7615], ["O", 0.1796, 0.5796, 0.9149], ["O", 0.7279, 0.1559, 0.6987], ["Ta", 0.0948, 0.9829, 0.0234], ["Ta", 0.8318, 0.7047, 0.4244], ["Ta", 0.4327, 0.2867, 0.0088], ["Ta", 0.8648, 0.1061, 0.8345], ["O", 0.6835, 0.8551, 0.6762], ["Hf", 0.8566, 0.8954, 0.1436], ["O", 0.5954, 0.3933, 0.4771], ["O", 0.3126, 0.992, 0.7665], ["O", 0.4291, 0.7579, 0.0184], ["O", 0.5168, 0.0565, 0.6465], ["O", 0.8086, 0.0044, 0.4942], ["Ta", 0.4593, 0.5879, 0.171], ["O", 0.923, 0.8007, 0.5283], ["Ta", 0.9693, 0.5298, 0.6702], ["O", 0.5815, 0.9183, 0.492]]}, "structure_after_r2scan": {"lattice_angstrom": [[11.492, -0.022, -0.178], [-0.022, 11.384, 0.478], [-0.178, 0.478, 11.236]], "sites_fractional": [["O", 0.643, 0.6571, 0.8468], ["O", 0.1616, 0.307, 0.4821], ["O", 0.7016, 0.717, 0.4618], ["O", 0.1851, 0.8413, 0.9711], ["Ta", 0.7003, 0.0078, 0.6212], ["Ta", 0.4722, 0.058, 0.4695], ["O", 0.1173, 0.6131, 0.6608], ["Ta", 0.9638, 0.9523, 0.5756], ["O", 0.9761, 0.7936, 0.083], ["O", 0.834, 0.3173, 0.5403], ["Ta", 0.2674, 0.5764, 0.7538], ["O", 0.0315, 0.7328, 0.318], ["O", 0.7071, 0.456, 0.9236], ["O", 0.8444, 0.6118, 0.2665], ["O", 0.5132, 0.1554, 0.0803], ["Ta", 0.4072, 0.8932, 0.2006], ["Ta", 0.8183, 0.2418, 0.2333], ["Ta", 0.1122, 0.8724, 0.3322], ["O", 0.5684, 0.5976, 0.6395], ["Ta", 0.5703, 0.0207, 0.9971], ["O", 0.6501, 0.3897, 0.7104], ["O", 0.0141, 0.1637, 0.8087], ["O", 0.6766, 0.2936, 0.2795], ["Hf", 0.3418, 0.8388, 0.9073], ["O", 0.9476, 0.9996, 0.9724], ["O", 0.6012, 0.5986, 0.0978], ["O", 0.4139, 0.9604, 0.3451], ["O", 0.894, 0.5078, 0.7854], ["O", 0.8061, 0.092, 0.1885], ["O", 0.4315, 0.2715, 0.6455], ["O", 0.6248, 0.1629, 0.5026], ["O", 0.5255, 0.1078, 0.8548], ["O", 0.017, 0.9694, 0.1936], ["Hf", 0.4728, 0.5343, 0.495], ["O", 0.2328, 0.1981, 0.6978], ["O", 0.4733, 0.7014, 0.4478], ["O", 0.1574, 0.0989, 0.9938], ["O", 0.2226, 0.9076, 0.1991], ["O", 0.3426, 0.1977, 0.8881], ["O", 0.7448, 0.8025, 0.044], ["O", 0.3744, 0.3858, 0.4493], ["Ta", 0.2834, 0.3448, 0.5944], ["Ta", 0.3976, 0.1224, 0.7388], ["Hf", 0.2657, 0.8861, 0.6186], ["O", 0.0998, 0.9109, 0.6645], ["O", 0.2575, 0.3288, 0.0236], ["O", 0.0276, 0.3819, 0.6315], ["Ta", 0.9539, 0.6401, 0.1494], ["O", 0.2221, 0.8328, 0.4564], ["Ta", 0.1618, 0.4684, 0.035], ["Ta", 0.6148, 0.7318, 0.9812], ["O", 0.4887, 0.525, 0.3105], ["O", 0.8981, 0.5632, 0.0198], ["O", 0.435, 0.8302, 0.6212], ["O", 0.9439, 0.2608, 0.3438], ["O", 0.3242, 0.5212, 0.5987], ["O", 0.0394, 0.9795, 0.4229], ["O", 0.0817, 0.5308, 0.1621], ["Ta", 0.8619, 0.4156, 0.9384], ["Hf", 0.1661, 0.2434, 0.8641], ["O", 0.5414, 0.8788, 0.9089], ["O", 0.8602, 0.3404, 0.1054], ["O", 0.0044, 0.1291, 0.5757], ["Hf", 0.515, 0.3395, 0.3248], ["O", 0.9012, 0.5735, 0.5043], ["O", 0.3284, 0.0506, 0.552], ["O", 0.3, 0.5318, 0.1086], ["O", 0.2303, 0.4008, 0.759], ["Ta", 0.5848, 0.5034, 0.8039], ["O", 0.8638, 0.9833, 0.7247], ["O", 0.4223, 0.5538, 0.8136], ["O", 0.7313, 0.0363, 0.9736], ["O", 0.5656, 0.9186, 0.1535], ["O", 0.4648, 0.3814, 0.1469], ["O", 0.443, 0.1847, 0.3558], ["O", 0.8225, 0.8487, 0.2832], ["Ta", 0.5708, 0.7729, 0.5628], ["O", 0.8351, 0.2593, 0.8906], ["O", 0.0504, 0.3717, 0.9474], ["Ta", 0.6859, 0.2902, 0.5896], ["O", 0.4009, 0.7298, 0.2222], ["Ta", 0.0, 0.2731, 0.5039], ["O", 0.5093, 0.3698, 0.9022], ["O", 0.3807, 0.9581, 0.0362], ["O", 0.2811, 0.7464, 0.7614], ["O", 0.1832, 0.572, 0.903], ["O", 0.7338, 0.1532, 0.7118], ["Ta", 0.1041, 0.9544, 0.0495], ["Ta", 0.8452, 0.7213, 0.3986], ["Ta", 0.4271, 0.2856, 0.0137], ["Ta", 0.87, 0.1048, 0.8446], ["O", 0.6799, 0.8478, 0.6764], ["Hf", 0.8431, 0.9322, 0.1222], ["O", 0.6007, 0.4021, 0.4783], ["O", 0.3213, 0.973, 0.7786], ["O", 0.436, 0.7064, 0.001], ["O", 0.523, 0.0479, 0.6505], ["O", 0.8104, 0.0189, 0.5047], ["Ta", 0.4454, 0.5871, 0.1538], ["O", 0.9207, 0.8019, 0.5293], ["Ta", 0.9782, 0.5328, 0.6461], ["O", 0.5974, 0.938, 0.4804]]}, "run_times": ["r²SCAN and HSE06 on the channel's crystal in our DFT code (4 atoms): 11 s on 16 vCPUs (Intel Xeon).", "melt, quench and vibrations of the glass with PET-MAD, 6 runs (102 atoms): 1,448 to 2,273 s each on 4 vCPUs (AMD EPYC).", "r²SCAN relaxation of the glass in our DFT code, 6 runs (102 atoms): 154 to 651 s each on 16 vCPUs (AMD EPYC, Intel Xeon).", "levels of the glass in our DFT code, once with HSE06 and twice with dielectric-dependent PBE0, 6 runs (102 atoms): 283 to 591 s each on 16 vCPUs (AMD EPYC, Intel Xeon).", "melt and quench of the insulator on the channel with PET-MAD, 10 runs (279 atoms): 979 to 2,187 s each on 16 vCPUs (AMD EPYC, Intel Xeon).", "r²SCAN relaxation of the stack in our DFT code, 10 runs (369 atoms): 374 to 699 s each on 16 vCPUs (AMD EPYC)."]}